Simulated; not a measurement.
{"formula": "Ba2CaSb2", "space_group": "Ibam", "property": "Bader charges", "method": {"name": "r²SCAN+rVV10, with Bader's analysis of the density", "program": "our DFT code", "known_error": "In our tests on over 100 crystals, our DFT code's and VASP's mean charges of an element differed by 0.01 e in the median, and by about 0.3 e at most, in perchlorates, where our DFT code's match a calculation with all the electrons."}, "notes": ["A Bader charge is not an oxidation state: in a salt it's usually smaller, and in an alloy it also counts how the atoms share the space.", "Our own script averages the atoms' charges, and gives any maximum of the density on a bond between two like atoms of a non-metal or metalloid to those atoms.", "The values leave out spin–orbit coupling.", "The remaining notes are on the crystal's structure and ground state.", "Without spin–orbit coupling, a narrow gap in r²SCAN+rVV10 of a compound of Sb, Te, Hg or Tl can be too wide as well as too narrow."], "values": {"mean_charges_e": {"Ba": 1.31, "Ca": 1.33, "Sb": -1.98}, "mean_basin_volumes_Å3": {"Ba": 33.3, "Ca": 16.2, "Sb": 62.6}}, "structure": {"cell": {"a": 8.296, "b": 13.896, "c": 7.213}, "sites": [["Ba", "8j", 0.1546, 0.3558, 0], ["Ca", "4a", 0, 0, 0.25], ["Sb", "8j", 0.2383, 0.112, 0]], "relaxed_in": "r²SCAN+rVV10", "starting_structure": "a calculated one from the Open Quantum Materials Database"}, "ground_state": {"method": "r²SCAN+rVV10", "program": "our DFT code", "energy_above_hull_meV_per_atom": 30, "magnetic_order": "none"}, "notes_on_the_results": {"notes": ["The remaining notes are on the crystal's structure and ground state.", "Another structure of this formula, one from Alexandria in space group P2_1/c, lies 16 meV per atom below the crystal."]}, "run_times": {"this_property": ["Our DFT code, r²SCAN+rVV10 single point with Bader charges (10 atoms, 5×5×5 k-mesh): 41 s on 4 vCPUs (AMD EPYC)."]}}